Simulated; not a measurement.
{"formula": "AgScP2S6", "space_group": "P-31c", "property": "point defect", "of": {"defect": "O on S's site"}, "method": {"name": "r²SCAN+rVV10 supercell at one k-point, searched from several starting structures in PBEsol, corrected for its size, and set against HSE06's band edges", "program": "VASP 6.6.1, with our DFT code for the band edges and the permittivity, and pydefect 0.10.1 for the correction", "known_error": "This sort of defect wasn't checked systematically, but donors' levels deeper than 0.1 eV were 0.4 eV from measured ones on average, and anion vacancies' 0.6 eV; formation energies were 0.5 eV off for Schottky and Frenkel pairs, nearly all in halides, and a like calculation of neutral oxygen vacancies was 0.8 eV off."}, "notes": ["Charges from +2 to −2 were calculated, in a supercell of 60 atoms whose images lie 10.7 Å apart. There, at one mean-value k-point, away from Γ, VASP relaxed 13 defect structures with PBEsol, and then, with r²SCAN+rVV10, the best at each charge that the defect held. A relaxation stops, often at its first step in the second functional, once it is predicted to gain under 4 meV more in the first or 8 meV in the second, and that gain is counted. One that runs out of steps may have up to 50 meV left. The size correction (after Kumagai and Oba) uses a static permittivity of 5.4 to 12.4 by axis.", "O₂ is taken as no richer than at 1000 K and 1 bar, and all else is at 0 K.", "The remaining notes are on the crystal's structure and ground state.", "r²SCAN+rVV10 puts Cu's and Ag's filled d levels too high, so such a compound's gap is typically 0.6 to 1.1 eV too narrow, and can close."], "caution": "Some of these results are doubtful; see the notes after them.", "structure": {"cell": {"a": 6.163, "c": 12.914}, "sites": [["Ag", "2c", "1/3", "2/3", 0.25], ["Sc", "2a", 0, 0, 0.25], ["P", "4f", "1/3", "2/3", 0.6644], ["S", "12i", 0.0303, 0.3383, 0.6209]], "relaxed_in": "r²SCAN+rVV10", "starting_structure": "a measured one from the Crystallography Open Database"}, "values": {"host_band_gap_eV": 2.96, "stable_charges": [0, -2], "further_charges_may_be_stable": true, "transition_levels": [{"charges": "0/-2", "above_valence_band_eV": 2.92, "below_conduction_band_eV": 0.04}], "formation_energy_with_fermi_level_at_valence_band_top_eV": {"0": 0.62, "-2": 6.45}, "formation_energy_with_fermi_level_in_mid_gap_eV": 0.62, "growth_for_these_energies": {"favours_the_defect": "most", "chemical_potentials_from_elements_at_0_K_eV": {"O": -3.43, "S": -0.33}, "in_equilibrium_with": ["solid PS (structure by analogy)", "solid Ag₂PS₃ from the Materials Project", "solid ScPO₄ from the Materials Project"]}}, "ground_state": {"method": "r²SCAN+rVV10", "program": "our DFT code", "energy_above_hull_meV_per_atom": 0, "magnetic_order": "none"}, "notes_on_the_results": {"notes": ["Aligned by the mean electrostatic potential, HSE06's valence-band top lies 0.46 eV below r²SCAN+rVV10's, and its conduction-band bottom 0.35 eV above r²SCAN+rVV10's, whose gap is 2.16 eV with the supercell's settings. Unless it is said below, a deep level stays put while those edges move, so its depth changes by that edge's shift.", "The level (0/−2) is where those two charges cross, but the charge −1 may be stable between them, since its hole might trap itself in so polar a crystal, and no distortion that would trap it was calculated. The charge of 0 may not be stable at all, since the state at a charge of −1 may lie lower.", "At a charge of 0, it has 1 P at 1.54 Å, where S had 1 P at 2.03 Å, and lies 0.6 Å off the site. At a charge of −2, it has 1 P at 1.59 Å and 1 Sc at 1.93 Å, where S had 1 P at 2.03 Å, and lies 0.9 Å off the site. At a charge of +1 the defect has the localised hole. 42% of its orbital is on one Ag, with 42% in all on four S nearby. The Ag's 6 bonds to S, of 2.75 to 2.80 Å, change by between −0.20 and +0.10 Å.", "The following capture's numbers are only for information, and aren't settled, since the energy of one of its two charges isn't. At a charge of +1 the defect can capture an electron from the conduction-band bottom, which frees 2.68 eV. The atoms then move, by 2.8 amu^½ Å in mass-weighted distance, and give 0.33 eV to phonons, so the emission peaks at 2.36 eV. Of that relaxation, 0.09 eV is the correction for the cell's size, mostly for the ions' polarisation beyond it. The motion and its forces are only those within the cell. By the forces that set off that motion, the phonons' mean energy is 38 meV, and so the Huang–Rhys factor is 8.7. That makes the band 0.26 eV wide at half its height in the cold, and 0.33 eV at 300 K. The two states' parabolas cross 4.3 eV up, which is the classical barrier to capture without light. Any error in HSE06's gap passes into these energies.", "These further numbers aren't settled. With a calculated band mass of 1.9 free-electron masses, a hydrogen-like model would bind the hole at a charge of −1 by roughly 1.2 eV, though it doesn't hold for so tight an orbit.", "A hole traps itself beside it by 0.28 eV, and in the perfect crystal by perhaps 0.20 eV, so the defect hardly binds it, and the energy and levels at a charge of +1 aren't counted.", "These numbers aren't settled, and are only for information. With the Fermi level at the valence-band top, the formation energy came out at 0.34 eV at a charge of +1. A localised carrier's energy is from an orbital of the distorted cell without it, and moves with its band edge from r²SCAN to HSE06. Counted from the valence-band top, the runs put the level (+1/0) at 0.28 eV.", "The level (0/−2) lies inside r²SCAN's own conduction band, and would leave the gap if it moved with that edge to HSE06's. The level (0/−2) lies so near the conduction-band bottom that the charge −2 may not be stable. An electron that might trap itself beside it wasn't sought. Only the nearest neighbours are listed, so longer bonds may be left out. HSE06 often makes so wide a gap too narrow, by a few tenths of an eV or, in the widest, by over 2 eV, so levels may lie further from one edge or both than is given, and one just inside the true gap may be missed. The edges' error also passes into the formation energies of charged states, and of those with a shallow or localised carrier."]}, "run_times": {"this_property": ["Our DFT code, r²SCAN single point, 2 runs (20 atoms): 9 s (32 k-points) and 14 s (108 k-points) on 4 vCPUs (AMD EPYC).", "Our DFT code, r²SCAN single point with band energies, 3 runs (20 atoms, 32 k-points): from 7 s (bands at 31 k-points) to 9 s (bands at 26 k-points) on 16 vCPUs (AMD EPYC), summing to 24 s.", "Our DFT code, r²SCAN single point with band energies (20 atoms, 75 k-points, bands at 4 k-points): 10 s on 4 vCPUs (AMD EPYC).", "Our DFT code, HSE06 single point with band energies (20 atoms, 32 k-points, bands at 4 k-points): 1.7 min on 16 vCPUs (AMD EPYC).", "Our DFT code, r²SCAN DFPT Γ-point phonons, permittivity and Born charges with their ground state (20 atoms, 48 k-points, further k-points of its own for the field's response): 64 s on 16 vCPUs (AMD EPYC).", "pydefect, finite-size charge corrections, 25 runs: 2 to 6 s each on 4 vCPUs (AMD EPYC), summing to 90 s.", "Its runs, timed or not, include those on the perfect crystal, and any on an element, but not those behind its hull of competing phases."]}}